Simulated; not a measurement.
{"formula": "MnAu3Zn", "space_group": "P2_1/m", "property": "altermagnetism and spin splitting", "method": {"name": "r²SCAN", "program": "dft", "known_error": "Its classing of a given order agreed with a second analysis for all 137 antiferromagnets in our tests, so it is as sure as the calculated order and structure."}, "notes": ["The values leave out spin–orbit coupling.", "The remaining notes are on the crystal's structure and ground state.", "r²SCAN can give a metal moments that are too large, or that the real one lacks, and can choose the wrong order."], "caution": "The crystal's structure or ground state is in some doubt; see the notes after the results.", "structure": {"cell": {"a": 4.737, "b": 4.713, "c": 7.703, "beta": 107.96}, "sites": [["Mn", "2e", 0.1229, 0.25, 0.2987], ["Au", "2e", 0.5294, 0.25, 0.113], ["Au", "2e", 0.7244, 0.25, 0.5001], ["Au", "2e", 0.9168, 0.25, 0.889], ["Zn", "2e", 0.3219, 0.25, 0.7038]], "relaxed_in": "r²SCAN", "starting_structure": "a calculated one from the Alexandria database"}, "values": {"is_altermagnet": false, "largest_spin_moment_within_a_sphere_μB": 4.18}, "ground_state": {"method": "r²SCAN", "program": "dft", "energy_above_hull_meV_per_atom": 21, "magnetic_order": "antiferromagnetic"}, "notes_on_the_results": {"notes": ["In the calculated order, spins are opposed in all of the Mn–Mn pairs at 4.33 Å and in all at 4.59 Å. The real crystal's pattern can be another.", "It isn't an altermagnet, since an inversion takes one spin's atoms to the other's, which makes the two spins' bands the same at every k-point. None of the orders that were searched is one.", "The remaining notes are on the crystal's structure and ground state.", "Against the structure on which the magnetic orders were first compared, the lowest one's relaxation strains the crystal by up to 1.2% and shifts atoms by up to 0.12 Å."]}}